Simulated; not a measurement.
{"formula": "NdCoSi3", "space_group": "I4mm", "property": "Bader charges", "method": {"name": "r²SCAN, with Bader's analysis of the density", "program": "our DFT code", "known_error": "In our tests on ten compounds of lanthanides with 4f in the core, our DFT code's charge on the lanthanide was 0.03 to 0.08 e higher than VASP's, and no other element's differed by more."}, "notes": ["Sites are numbered by element in the order of the structure's list, and are given only where an element's atoms differ by 0.05 e or more.", "A Bader charge is not an oxidation state: in a salt it's usually smaller, and in an alloy it also counts how the atoms share the space.", "Our own script averages the atoms' charges, and gives any maximum of the density on a bond between two like atoms of a non-metal or metalloid to those atoms.", "Electrons between the atoms, as in an electride, count as an atom's unless the density has a maximum there.", "The remaining notes are on the crystal's structure and ground state.", "Nd is calculated as trivalent, with its 4f electrons held in the core, so their moment and levels are left out. Its PAW file is pslibrary's, regenerated with an added f projector that was set by agreement with VASP."], "structure": {"cell": {"a": 4.117, "c": 9.574}, "sites": [["Nd", "2a", 0, 0, 0], ["Co", "2a", 0, 0, 0.3427], ["Si", "2a", 0, 0, 0.5776], ["Si", "4b", 0, 0.5, 0.2436]], "relaxed_in": "r²SCAN", "starting_structure": "a calculated one from the Materials Project"}, "values": {"mean_charges_e": {"Nd": 1.53, "Co": -0.94, "Si": -0.2}, "charges_of_unlike_sites_e": {"Si1": -0.54, "Si2": -0.02}, "mean_basin_volumes_Å3": {"Nd": 17.9, "Co": 14.8, "Si": 16.1}}, "ground_state": {"method": "r²SCAN", "program": "our DFT code", "energy_above_hull_meV_per_atom": 0, "magnetic_order_without_4f_moments": "none"}, "run_times": {"this_property": ["Our DFT code, r²SCAN single point with Bader charges (5 atoms, 1,152 k-points): 11 s on 4 vCPUs (AMD EPYC)."]}}